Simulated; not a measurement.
{"material": "AuCu on 4H-SiC(0001)", "family": "contacts to silicon carbide", "design": {"semiconductor": "4H-SiC", "face": "(0001)", "contact": "AuCu"}, "name": "AuCu on 4H-SiC(0001)", "semiconductor": "4H-SiC", "semiconductor_face": "(0001)", "contact": "AuCu", "contact_structure": "relaxed from COD 9004223", "contact_space_group": "P4/mmm", "spin": "none, so any magnetic order is left out", "terminating_element": null, "segregated_element": null, "method": "Periodic cells of alternating semiconductor and contact, each with two interfaces and its own orientation of the contact, which takes the strain. The learned potential PET-MAD chose each cell's endings and arrangement. Our DFT code then relaxed all but the semiconductor's middle in r²SCAN (PAW, 480 eV). A barrier joins r²SCAN's Fermi level to the bulk's HSE06 band edges through the electrostatic potential in that middle, with spin–orbit coupling in the valence edge. It is the named face's, and the interface energy is the mean of that face's and the opposite one's. The interface energy is against the bulk semiconductor and the strained contact, whose strain energy is the learned potential's, at the chemical potentials given, which are in the middle of any range that is left free, and against the pure element for any added atoms. That with no reservoir has each cell at the potentials that favour it least, of those that the two crystals allow. A relaxation has settled once its forces are under 0.12 eV/Å and the next step promises under 0.03 eV, or once they are under 0.35 eV/Å and two steps have gained under 0.03 eV.", "check_against_measurements": {"summary": "This method failed its comparison with measurements on such contacts. Against 8 published barriers of cleanly laid or reacted contacts on bare 6H-SiC, it was 0.39 eV off (root mean square), and 0.18 eV too high on average. Seven more, on oxygen-covered 3C-SiC, were 0.71 eV too low. Over all 15, the difference between two contacts was 0.51 eV off, which is worse than the 0.41 eV of predicting none, and had the right sign in only 12 of 23 pairs that differ by 0.2 eV or more. Most compounds, and interface energies, are unchecked. The calculated gaps are 0.11 to 0.14 eV under the measured ones in Hara's thesis (Kyoto University). So these values are this method's, and aren't known to be a real contact's.", "properties": {}}, "notes": ["on this polar face the barrier is rough, as the potential's slope in the semiconductor's middle is followed in a straight line to the face", "every interface is clean and at 0 K; the search lets the outer 3 to 4 Å of each crystal mix, which for a reactive metal can take up most or all of the contact, as that may be only 11 Å thick", "the search is short and can miss the lowest arrangement, and the barriers have no image lowering or band bending", "the k-mesh is shifted to leave out the zone's centre, so states at a band's very edge aren't sampled; a negative barrier means that the Fermi level lies in the band, and its size is rough", "VASP supplied the band edges' small steps from the k-mesh to the true extrema, and the spin–orbit shift", "the search could add or remove outer atoms, so the element that meets the contact needn't be the one that usually ends this face"], "electron_barrier_eV": 1.67, "hole_barrier_eV": 1.46, "hse06_band_gap_eV": 3.14, "interface_energy_J_per_m2": 1.68, "interface_energy_with_no_reservoir_J_per_m2": 2.03, "values_are": "means over the cells", "cells_without_a_result": 0, "barrier_standard_error_eV": 0.16, "barrier_standard_error_is": "from the 0.27 eV by which such a contact's cells usually scatter", "chemical_potentials_against_the_elements_eV": {"Si": -0.36, "C": -0.36, "Au": -0.06, "Cu": -0.06}, "cells": [{"contact_face": "(110)", "contact_strains_percent": [1.1, -0.3], "area_angstrom2": 57.4, "formula": "C63Au27Cu27Si70", "electron_barrier_eV": 1.74, "hole_barrier_eV": 1.4, "interface_energy_J_per_m2": 1.68, "rough_electron_barrier_at_the_opposite_face_eV": 0.99, "k_mesh": [4, 4, 1], "largest_force_eV_per_angstrom": 0.083, "relaxation_settled": true, "thickest_mixed_layer_angstrom": 0.0, "contact_atoms": 54, "contact_atoms_over_3.6_angstrom_from_the_semiconductors": 36, "structure_from_the_learned_potential": {"lattice_angstrom": [[-1.538, 7.991, 0.0], [-6.152, -5.327, 0.0], [-2.296, -0.422, 38.824]], "species": ["Au", "Cu", "Cu", "Cu", "Cu", "Au", "Au", "Au", "Cu", "Cu", "Cu", "Au", "Au", "Cu", "Si", "Si", "Si", "Si", "Si", "Si", "Si", "C", "C", "C", "C", "C", "C", "C", "Si", "Si", "Si", "Si", "Si", "Si", "Si", "C", "C", "C", "C", "C", "C", "C", "Si", "Si", "Si", "Si", "Si", "Si", "Si", "C", "C", "C", "C", "C", "C", "C", "Si", "Si", "Si", "Si", "Si", "Si", "Si", "C", "C", "C", "C", "C", "C", "C", "Si", "Si", "Si", "Si", "Si", "Si", "Si", "C", "C", "C", "C", "C", "C", "C", "Si", "Si", "Si", "Si", "Si", "Si", "Si", "C", "C", "C", "C", "C", "C", "C", "Si", "Si", "Si", "Si", "Si", "Si", "Si", "C", "C", "C", "C", "C", "C", "C", "Si", "Si", "Si", "Si", "Si", "Si", "Si", "C", "C", "C", "C", "C", "C", "C", "Si", "Si", "Si", "Si", "Si", "Si", "Si", "C", "C", "C", "C", "C", "C", "C", "Si", "Si", "Si", "Si", "Si", "Si", "Si", "Au", "Au", "Au", "Cu", "Cu", "Au", "Cu", "Au", "Au", "Cu", "Cu", "Au", "Au", "Au", "Cu", "Cu", "Au", "Au", "Au", "Au", "Cu", "Cu", "Cu", "Cu", "Au", "Au", "Au", "Au", "Cu", "Cu", "Cu", "Cu", "Au", "Au", "Au", "Au", "Cu", "Cu", "Cu", "Cu"], "cartesian_positions_angstrom": [[-5.392, 2.283, -15.904], [-6.007, -3.999, -15.81], [-3.307, 0.59, -15.738], [-6.605, -0.131, -15.743], [-4.047, 4.593, -15.722], [-2.625, 6.906, -15.764], [-1.999, 2.955, -15.698], [-4.526, -1.745, -15.657], [-6.35, -2.061, -13.804], [-2.651, -1.722, -13.735], [-5.032, 1.119, -13.711], [-1.622, 0.896, -13.703], [-5.956, 3.813, -13.676], [-1.488, 5.898, -13.633], [-7.594, 2.504, -12.362], [-3.448, 0.011, -12.294], [-4.494, -2.25, -12.255], [-6.039, -0.306, -12.231], [-1.85, 2.853, -12.231], [-4.277, 2.782, -12.218], [-3.054, 4.978, -12.214], [-7.677, 2.652, -10.473], [-3.108, 0.023, -10.405], [-4.587, -2.641, -10.394], [-1.544, 2.659, -10.376], [-4.612, 2.667, -10.366], [-6.163, -0.036, -10.365], [-3.076, 5.315, -10.362], [-6.138, -3.552, -9.819], [-1.548, -0.882, -9.818], [-6.15, 1.761, -9.791], [-4.616, 4.441, -9.738], [-3.079, 1.776, -9.734], [-1.545, 4.428, -9.72], [-4.613, -0.886, -9.713], [-6.148, -3.558, -7.915], [-1.538, -0.882, -7.913], [-6.156, 1.771, -7.898], [-3.078, 1.774, -7.862], [-4.617, 4.44, -7.863], [-1.539, 4.433, -7.854], [-4.613, -0.889, -7.85], [-1.533, 0.886, -7.251], [-6.156, 3.548, -7.247], [-1.542, 6.217, -7.247], [-6.15, -1.786, -7.234], [-3.069, -1.774, -7.236], [-4.618, 0.889, -7.231], [-3.08, 3.549, -7.224], [-1.535, 0.887, -5.358], [-3.077, 3.55, -5.343], [-6.151, -1.782, -5.348], [-1.54, 6.217, -5.356], [-3.071, -1.774, -5.349], [-4.617, 0.89, -5.347], [-6.153, 3.55, -5.356], [-6.151, -3.555, -4.721], [-1.538, 4.439, -4.723], [-4.613, -0.889, -4.723], [-6.154, 1.776, -4.722], [-1.536, -0.887, -4.722], [-3.075, 1.774, -4.722], [-4.615, 4.439, -4.722], [-6.152, -3.552, -2.836], [-1.538, 4.44, -2.836], [-4.614, -0.888, -2.836], [-6.152, 1.776, -2.836], [-1.538, -0.888, -2.836], [-3.076, 1.776, -2.836], [-4.614, 4.44, -2.836], [-4.614, -2.664, -2.205], [-6.152, 0.0, -2.205], [-3.076, 0.0, -2.205], [-4.614, 2.664, -2.205], [0.0, 0.0, -2.205], [-1.538, 2.664, -2.205], [-3.076, 5.327, -2.205], [-4.614, -2.664, -0.312], [-6.152, 0.0, -0.312], [-3.076, 0.0, -0.312], [-4.614, 2.664, -0.312], [0.0, 0.0, -0.312], [-1.538, 2.664, -0.312], [-3.076, 5.327, -0.312], [-6.152, -3.552, 0.312], [-1.538, 4.44, 0.312], [-4.614, -0.888, 0.312], [-6.152, 1.776, 0.312], [-1.538, -0.888, 0.312], [-3.076, 1.776, 0.312], [-4.614, 4.44, 0.312], [-6.152, -3.552, 2.199], [-1.538, 4.44, 2.199], [-4.614, -0.888, 2.199], [-6.152, 1.776, 2.199], [-1.538, -0.888, 2.199], [-3.076, 1.776, 2.199], [-4.614, 4.44, 2.199], [-1.538, 0.888, 2.83], [-3.076, 3.552, 2.83], [-6.152, -1.776, 2.83], [-1.538, 6.215, 2.83], [-3.076, -1.776, 2.83], [-4.614, 0.888, 2.83], [-6.152, 3.552, 2.83], [-1.536, 0.89, 4.727], [-3.076, 3.554, 4.728], [-6.151, -1.775, 4.726], [-1.537, 6.215, 4.726], [-3.076, -1.775, 4.725], [-4.612, 0.889, 4.726], [-6.153, 3.554, 4.727], [-6.152, -3.548, 5.355], [-1.537, 4.439, 5.351], [-4.614, -0.888, 5.348], [-6.15, 1.777, 5.347], [-1.537, -0.888, 5.346], [-3.074, 1.779, 5.35], [-4.616, 4.441, 5.351], [-6.148, 1.777, 7.234], [-1.536, -0.889, 7.234], [-4.612, -0.887, 7.238], [-3.073, 1.781, 7.243], [-1.535, 4.437, 7.245], [-4.62, 4.441, 7.244], [-6.152, -3.547, 7.253], [-3.076, 0.004, 7.858], [-3.076, 5.324, 7.859], [-7.685, 2.662, 7.86], [-6.147, 0.003, 7.867], [-4.613, 2.663, 7.871], [-4.615, -2.655, 7.883], [-1.542, 2.664, 7.887], [-3.076, 0.004, 9.748], [-3.08, 5.32, 9.754], [-1.54, 7.983, 9.755], [-6.144, 0.014, 9.763], [-4.617, 2.667, 9.769], [-4.624, -2.652, 9.804], [-1.548, 2.67, 9.815], [-1.545, -0.894, 10.354], [-4.614, 4.438, 10.409], [-1.53, 4.467, 10.41], [-6.15, 1.787, 10.423], [-6.161, -3.569, 10.418], [-4.617, -0.854, 10.448], [-3.104, 1.771, 10.452], [-3.957, 0.585, 12.664], [-1.695, -1.065, 12.741], [-1.211, 5.022, 12.788], [-6.063, 2.089, 12.787], [-2.518, 2.748, 12.802], [-6.334, -3.997, 12.812], [-5.127, -1.713, 12.81], [-4.679, 4.42, 12.833], [-4.241, 2.472, 14.898], [-5.556, 0.143, 14.859], [-2.101, 0.829, 14.851], [-0.753, 3.15, 14.931], [-3.462, -1.514, 14.937], [-1.46, 7.154, 14.956], [-2.879, 4.813, 14.929], [-4.776, -3.837, 14.987], [-4.575, 4.478, 16.971], [-3.821, 0.49, 16.935], [-0.395, 1.152, 16.961], [-1.135, 5.144, 16.953], [-5.922, 2.157, 16.984], [-5.178, -1.849, 16.963], [-1.718, -1.179, 16.948], [-2.49, 2.814, 16.936], [-4.181, 2.494, 19.01], [-3.462, -1.52, 18.991], [-1.519, 7.148, 18.977], [-0.764, 3.158, 18.994], [-5.547, 0.166, 18.972], [-4.782, -3.843, 18.992], [-2.87, 4.827, 19.014], [-2.113, 0.811, 18.993], [-3.852, 0.488, 21.028], [-4.59, 4.485, 21.066], [-1.108, 5.147, 21.008], [-0.384, 1.182, 20.99], [-5.176, -1.844, 21.056], [-5.921, 2.179, 21.007], [-2.474, 2.837, 21.104], [-1.736, -1.171, 20.981]]}, "structure_relaxed_in_r2scan": {"lattice_angstrom": [[-1.538, 7.991, 0.0], [-6.152, -5.327, 0.0], [-2.305, -0.361, 38.79]], "species": ["Au", "Cu", "Cu", "Cu", "Cu", "Au", "Au", "Au", "Cu", "Cu", "Cu", "Au", "Au", "Cu", "Si", "Si", "Si", "Si", "Si", "Si", "Si", "C", "C", "C", "C", "C", "C", "C", "Si", "Si", "Si", "Si", "Si", "Si", "Si", "C", "C", "C", "C", "C", "C", "C", "Si", "Si", "Si", "Si", "Si", "Si", "Si", "C", "C", "C", "C", "C", "C", "C", "Si", "Si", "Si", "Si", "Si", "Si", "Si", "C", "C", "C", "C", "C", "C", "C", "Si", "Si", "Si", "Si", "Si", "Si", "Si", "C", "C", "C", "C", "C", "C", "C", "Si", "Si", "Si", "Si", "Si", "Si", "Si", "C", "C", "C", "C", "C", "C", "C", "Si", "Si", "Si", "Si", "Si", "Si", "Si", "C", "C", "C", "C", "C", "C", "C", "Si", "Si", "Si", "Si", "Si", "Si", "Si", "C", "C", "C", "C", "C", "C", "C", "Si", "Si", "Si", "Si", "Si", "Si", "Si", "C", "C", "C", "C", "C", "C", "C", "Si", "Si", "Si", "Si", "Si", "Si", "Si", "Au", "Au", "Au", "Cu", "Cu", "Au", "Cu", "Au", "Au", "Cu", "Cu", "Au", "Au", "Au", "Cu", "Cu", "Au", "Au", "Au", "Au", "Cu", "Cu", "Cu", "Cu", "Au", "Au", "Au", "Au", "Cu", "Cu", "Cu", "Cu", "Au", "Au", "Au", "Au", "Cu", "Cu", "Cu", "Cu"], "cartesian_positions_angstrom": [[-5.399, 2.236, -15.904], [-6.007, -4.062, -15.816], [-3.316, 0.546, -15.77], [-6.604, -0.162, -15.749], [-4.024, 4.559, -15.748], [-2.626, 6.88, -15.772], [-1.98, 2.908, -15.724], [-4.53, -1.801, -15.671], [-6.35, -2.102, -13.81], [-2.668, -1.752, -13.756], [-4.975, 1.102, -13.696], [-1.691, 0.912, -13.704], [-5.937, 3.8, -13.673], [-1.43, 5.961, -13.647], [-7.64, 2.545, -12.356], [-3.437, -0.055, -12.277], [-4.52, -2.269, -12.249], [-6.044, -0.327, -12.242], [-1.84, 2.883, -12.226], [-4.283, 2.798, -12.215], [-2.991, 5.047, -12.218], [-7.685, 2.667, -10.465], [-3.113, 0.022, -10.397], [-4.592, -2.634, -10.386], [-1.553, 2.678, -10.366], [-4.61, 2.683, -10.366], [-6.159, -0.032, -10.372], [-3.072, 5.326, -10.356], [-6.146, -3.54, -9.82], [-1.549, -0.872, -9.811], [-6.154, 1.771, -9.805], [-4.615, 4.454, -9.741], [-3.082, 1.783, -9.737], [-1.543, 4.442, -9.718], [-4.618, -0.881, -9.709], [-6.15, -3.55, -7.908], [-1.539, -0.876, -7.903], [-6.155, 1.777, -7.901], [-3.079, 1.778, -7.86], [-4.616, 4.446, -7.861], [-1.539, 4.442, -7.848], [-4.614, -0.883, -7.843], [-1.534, 0.892, -7.252], [-6.157, 3.553, -7.253], [-1.541, 6.225, -7.25], [-6.153, -1.782, -7.235], [-3.07, -1.768, -7.237], [-4.62, 0.895, -7.235], [-3.08, 3.555, -7.229], [-1.537, 0.889, -5.355], [-3.078, 3.552, -5.342], [-6.151, -1.781, -5.346], [-1.539, 6.22, -5.354], [-3.071, -1.772, -5.347], [-4.619, 0.892, -5.346], [-6.154, 3.551, -5.356], [-6.152, -3.554, -4.722], [-1.538, 4.441, -4.723], [-4.614, -0.887, -4.722], [-6.155, 1.778, -4.722], [-1.536, -0.885, -4.722], [-3.076, 1.776, -4.722], [-4.616, 4.441, -4.723], [-6.152, -3.552, -2.836], [-1.538, 4.44, -2.836], [-4.614, -0.888, -2.836], [-6.152, 1.776, -2.836], [-1.538, -0.888, -2.836], [-3.076, 1.776, -2.836], [-4.614, 4.44, -2.836], [-4.614, -2.664, -2.205], [-6.152, 0.0, -2.205], [-3.076, 0.0, -2.205], [-4.614, 2.664, -2.205], [0.0, 0.0, -2.205], [-1.538, 2.664, -2.205], [-3.076, 5.327, -2.205], [-4.614, -2.664, -0.312], [-6.152, 0.0, -0.312], [-3.076, 0.0, -0.312], [-4.614, 2.664, -0.312], [0.0, 0.0, -0.312], [-1.538, 2.664, -0.312], [-3.076, 5.327, -0.312], [-6.152, -3.552, 0.312], [-1.538, 4.44, 0.312], [-4.614, -0.888, 0.312], [-6.152, 1.776, 0.312], [-1.538, -0.888, 0.312], [-3.076, 1.776, 0.312], [-4.614, 4.44, 0.312], [-6.152, -3.552, 2.199], [-1.538, 4.44, 2.199], [-4.614, -0.888, 2.199], [-6.152, 1.776, 2.199], [-1.538, -0.888, 2.199], [-3.076, 1.776, 2.199], [-4.614, 4.44, 2.199], [-1.538, 0.888, 2.83], [-3.076, 3.552, 2.83], [-6.152, -1.776, 2.83], [-1.538, 6.215, 2.83], [-3.076, -1.776, 2.83], [-4.614, 0.888, 2.83], [-6.152, 3.552, 2.83], [-1.537, 0.889, 4.724], [-3.077, 3.553, 4.723], [-6.152, -1.776, 4.723], [-1.537, 6.213, 4.721], [-3.076, -1.776, 4.72], [-4.612, 0.888, 4.723], [-6.154, 3.553, 4.723], [-6.152, -3.55, 5.362], [-1.538, 4.437, 5.357], [-4.614, -0.89, 5.354], [-6.151, 1.776, 5.353], [-1.537, -0.89, 5.351], [-3.074, 1.778, 5.357], [-4.617, 4.44, 5.356], [-6.15, 1.776, 7.234], [-1.537, -0.892, 7.232], [-4.615, -0.889, 7.239], [-3.075, 1.78, 7.244], [-1.537, 4.436, 7.245], [-4.62, 4.44, 7.242], [-6.154, -3.549, 7.256], [-3.076, 0.001, 7.866], [-3.079, 5.322, 7.872], [-7.688, 2.659, 7.874], [-6.149, 0.003, 7.878], [-4.617, 2.664, 7.882], [-4.616, -2.657, 7.895], [-1.544, 2.665, 7.9], [-3.078, 0.003, 9.75], [-3.084, 5.32, 9.763], [-1.546, 7.985, 9.762], [-6.152, 0.012, 9.765], [-4.624, 2.669, 9.772], [-4.622, -2.655, 9.811], [-1.55, 2.671, 9.824], [-1.55, -0.892, 10.372], [-4.616, 4.436, 10.423], [-1.537, 4.467, 10.427], [-6.159, 1.784, 10.444], [-6.162, -3.565, 10.43], [-4.624, -0.852, 10.457], [-3.115, 1.77, 10.459], [-3.95, 0.591, 12.619], [-1.69, -1.047, 12.743], [-1.219, 5.016, 12.767], [-6.055, 2.091, 12.777], [-2.517, 2.734, 12.776], [-6.323, -3.986, 12.789], [-5.097, -1.703, 12.775], [-4.641, 4.412, 12.818], [-4.233, 2.462, 14.882], [-5.554, 0.136, 14.833], [-2.09, 0.82, 14.814], [-0.749, 3.145, 14.893], [-3.468, -1.521, 14.917], [-1.454, 7.148, 14.93], [-2.881, 4.81, 14.918], [-4.77, -3.846, 14.966], [-4.579, 4.474, 16.948], [-3.811, 0.484, 16.904], [-0.399, 1.143, 16.926], [-1.128, 5.133, 16.921], [-5.916, 2.156, 16.956], [-5.182, -1.852, 16.929], [-1.713, -1.191, 16.919], [-2.486, 2.812, 16.91], [-4.173, 2.494, 18.973], [-3.472, -1.52, 18.957], [-1.51, 7.143, 18.937], [-0.767, 3.15, 18.95], [-5.546, 0.17, 18.928], [-4.785, -3.847, 18.961], [-2.871, 4.834, 18.971], [-2.107, 0.806, 18.952], [-3.86, 0.499, 20.988], [-4.58, 4.497, 21.033], [-1.11, 5.147, 20.969], [-0.388, 1.193, 20.96], [-5.177, -1.845, 21.01], [-5.932, 2.191, 20.964], [-2.471, 2.852, 21.069], [-1.737, -1.16, 20.935]]}}, {"contact_face": "(110)", "contact_strains_percent": [5.3, -4.4], "area_angstrom2": 57.4, "formula": "C63Au29Cu26Si69", "electron_barrier_eV": 1.69, "hole_barrier_eV": 1.45, "interface_energy_J_per_m2": 1.58, "rough_electron_barrier_at_the_opposite_face_eV": 1.53, "k_mesh": [6, 4, 1], "largest_force_eV_per_angstrom": 0.076, "relaxation_settled": true, "thickest_mixed_layer_angstrom": 0.0, "contact_atoms": 55, "contact_atoms_over_3.6_angstrom_from_the_semiconductors": 38, "structure_from_the_learned_potential": {"lattice_angstrom": [[0.0, 5.327, 0.0], [-10.765, -2.664, 0.0], [5.105, 3.979, 39.073]], "species": ["Cu", "Cu", "Cu", "Au", "Cu", "Au", "Au", "Au", "Au", "Au", "Cu", "Au", "Cu", "Au", "Cu", "Si", "Si", "Si", "Si", "Si", "Si", "C", "C", "C", "C", "C", "C", "C", "Si", "Si", "Si", "Si", "Si", "Si", "Si", "C", "C", "C", "C", "C", "C", "C", "Si", "Si", "Si", "Si", "Si", "Si", "Si", "C", "C", "C", "C", "C", "C", "C", "Si", "Si", "Si", "Si", "Si", "Si", "Si", "C", "C", "C", "C", "C", "C", "C", "Si", "Si", "Si", "Si", "Si", "Si", "Si", "C", "C", "C", "C", "C", "C", "C", "Si", "Si", "Si", "Si", "Si", "Si", "Si", "C", "C", "C", "C", "C", "C", "C", "Si", "Si", "Si", "Si", "Si", "Si", "Si", "C", "C", "C", "C", "C", "C", "C", "Si", "Si", "Si", "Si", "Si", "Si", "Si", "C", "C", "C", "C", "C", "C", "C", "Si", "Si", "Si", "Si", "Si", "Si", "Si", "C", "C", "C", "C", "C", "C", "C", "Si", "Si", "Si", "Si", "Si", "Si", "Si", "Cu", "Cu", "Au", "Au", "Au", "Au", "Au", "Cu", "Cu", "Au", "Au", "Au", "Au", "Cu", "Cu", "Cu", "Au", "Au", "Au", "Au", "Cu", "Cu", "Cu", "Cu", "Au", "Au", "Au", "Au", "Cu", "Cu", "Cu", "Cu", "Au", "Au", "Au", "Au", "Cu", "Cu", "Cu", "Cu"], "cartesian_positions_angstrom": [[-4.885, 3.658, -16.114], [-9.89, 0.183, -15.974], [-7.481, 2.037, -15.944], [-4.711, 1.083, -15.988], [-1.98, 0.555, -15.916], [-10.081, 2.834, -15.808], [-2.127, 3.209, -15.776], [-7.302, -0.618, -15.557], [-8.914, 1.336, -13.765], [-0.367, 1.958, -13.831], [-3.051, 1.46, -13.791], [-4.8, -0.568, -13.807], [-1.137, 4.649, -13.776], [-6.08, 2.161, -13.756], [-6.82, -0.085, -12.336], [-4.314, 2.842, -12.266], [-10.353, -2.523, -12.267], [-1.895, 2.898, -12.24], [-2.982, -0.297, -12.248], [-7.774, 2.951, -12.215], [-9.135, -0.414, -12.186], [-4.609, 2.669, -10.408], [-10.74, 2.662, -10.408], [-1.545, 2.668, -10.396], [-6.179, -0.008, -10.402], [-3.066, 0.008, -10.388], [-7.683, 2.659, -10.36], [-9.244, -0.019, -10.35], [-6.147, 1.74, -9.811], [-4.654, -0.868, -9.798], [-1.524, 4.446, -9.768], [-3.083, 1.779, -9.764], [-0.01, 1.772, -9.758], [-9.212, 1.763, -9.756], [-7.664, -0.882, -9.728], [-6.147, 1.776, -7.895], [-4.615, -0.888, -7.894], [-1.532, 4.441, -7.884], [-3.078, 1.773, -7.883], [-0.012, 1.771, -7.875], [-9.227, 1.77, -7.873], [-7.694, -0.894, -7.85], [-3.081, 3.553, -7.254], [-4.621, 0.885, -7.25], [-6.148, 3.545, -7.246], [-7.68, 0.887, -7.24], [-10.764, 0.885, -7.24], [-9.23, -1.779, -7.236], [-1.543, 0.886, -7.238], [-1.539, 0.886, -5.349], [-9.23, -1.778, -5.346], [-10.766, 0.886, -5.35], [-6.148, 3.55, -5.35], [-7.687, 0.889, -5.347], [-3.074, 3.551, -5.357], [-4.613, 0.887, -5.354], [-10.766, -0.89, -4.722], [-7.688, -0.889, -4.726], [-9.226, 1.774, -4.723], [-4.613, -0.888, -4.726], [-6.149, 1.776, -4.724], [-1.539, 4.437, -4.724], [-3.078, 1.775, -4.726], [-10.765, -0.888, -2.836], [-7.69, -0.888, -2.836], [-9.227, 1.776, -2.836], [-4.614, -0.888, -2.836], [-6.152, 1.776, -2.836], [-1.538, 4.44, -2.836], [-3.076, 1.776, -2.836], [-9.227, 0.0, -2.205], [-6.152, 0.0, -2.205], [-7.69, 2.664, -2.205], [-3.076, 0.0, -2.205], [-4.614, 2.664, -2.205], [0.0, 0.0, -2.205], [-1.538, 2.664, -2.205], [-9.227, 0.0, -0.312], [-6.152, 0.0, -0.312], [-7.69, 2.664, -0.312], [-3.076, 0.0, -0.312], [-4.614, 2.664, -0.312], [0.0, 0.0, -0.312], [-1.538, 2.664, -0.312], [-10.765, -0.888, 0.312], [-7.69, -0.888, 0.312], [-9.227, 1.776, 0.312], [-4.614, -0.888, 0.312], [-6.152, 1.776, 0.312], [-1.538, 4.44, 0.312], [-3.076, 1.776, 0.312], [-10.765, -0.888, 2.199], [-7.69, -0.888, 2.199], [-9.227, 1.776, 2.199], [-4.614, -0.888, 2.199], [-6.152, 1.776, 2.199], [-1.538, 4.44, 2.199], [-3.076, 1.776, 2.199], [-1.538, 0.888, 2.83], [-9.227, -1.776, 2.83], [-10.765, 0.888, 2.83], [-6.152, 3.552, 2.83], [-7.69, 0.888, 2.83], [-3.076, 3.552, 2.83], [-4.614, 0.888, 2.83], [-1.537, 0.89, 4.724], [-9.227, -1.774, 4.729], [-10.764, 0.889, 4.725], [-6.151, 3.55, 4.73], [-7.688, 0.888, 4.727], [-3.077, 3.554, 4.726], [-4.613, 0.889, 4.727], [-10.766, -0.887, 5.348], [-7.687, -0.887, 5.352], [-9.226, 1.776, 5.348], [-4.616, -0.885, 5.35], [-6.151, 1.772, 5.352], [-1.537, 4.441, 5.343], [-3.074, 1.779, 5.345], [-1.534, 4.441, 7.23], [-10.765, -0.886, 7.24], [-3.076, 1.78, 7.236], [-9.226, 1.773, 7.24], [-6.153, 1.772, 7.25], [-7.684, -0.886, 7.248], [-4.618, -0.882, 7.247], [-1.538, 2.67, 7.864], [-4.617, 2.667, 7.86], [-3.068, 0.0, 7.855], [-9.225, -0.005, 7.87], [-10.764, 2.663, 7.865], [-7.691, 2.666, 7.867], [-6.154, 0.0, 7.894], [-3.054, 0.004, 9.747], [-1.547, 2.672, 9.767], [-4.622, 2.674, 9.757], [-10.759, 2.657, 9.765], [-7.696, 2.667, 9.76], [-9.232, -0.015, 9.77], [-6.149, 0.002, 9.84], [-3.085, 1.779, 10.364], [-0.014, 1.764, 10.401], [-9.225, 1.763, 10.388], [-4.575, -0.885, 10.409], [-1.523, 4.442, 10.443], [-6.162, 1.81, 10.422], [-7.714, -0.906, 10.481], [-6.494, -0.209, 12.648], [-8.696, -1.385, 12.711], [-3.397, 1.763, 12.752], [-3.77, -0.895, 12.747], [-0.51, 1.769, 12.799], [-9.111, 1.319, 12.777], [-6.326, 2.426, 12.798], [-1.032, 4.472, 12.794], [-2.188, 0.464, 14.876], [-5.036, 0.821, 14.892], [-10.242, 2.647, 14.958], [-7.528, -0.954, 15.023], [-2.08, 3.15, 14.899], [-4.96, 3.469, 14.91], [-10.086, -0.0, 14.981], [-7.632, 1.708, 15.019], [-6.25, 2.74, 17.078], [-3.6, -0.692, 16.869], [-8.874, 0.812, 17.132], [-0.804, 1.522, 16.938], [-6.216, 0.09, 17.121], [-3.571, 1.963, 16.824], [-8.91, -1.851, 17.109], [-0.83, 4.183, 16.97], [-4.846, 1.27, 19.099], [-2.286, 3.046, 18.952], [-7.574, -0.823, 19.179], [-10.301, 2.384, 19.094], [-4.907, 3.924, 19.051], [-2.238, 0.373, 18.822], [-7.559, 1.846, 19.204], [-10.31, -0.265, 19.089], [-3.534, -0.333, 21.013], [-1.017, 1.281, 20.958], [-6.189, 2.98, 21.179], [-8.988, 0.778, 21.16], [-3.474, 2.378, 21.282], [-1.018, 3.929, 21.122], [-6.266, 0.306, 21.243], [-8.967, -1.875, 21.154]]}, "structure_relaxed_in_r2scan": {"lattice_angstrom": [[0.0, 5.327, 0.0], [-10.765, -2.664, 0.0], [5.077, 4.012, 39.053]], "species": ["Cu", "Cu", "Cu", "Au", "Cu", "Au", "Au", "Au", "Au", "Au", "Cu", "Au", "Cu", "Au", "Cu", "Si", "Si", "Si", "Si", "Si", "Si", "C", "C", "C", "C", "C", "C", "C", "Si", "Si", "Si", "Si", "Si", "Si", "Si", "C", "C", "C", "C", "C", "C", "C", "Si", "Si", "Si", "Si", "Si", "Si", "Si", "C", "C", "C", "C", "C", "C", "C", "Si", "Si", "Si", "Si", "Si", "Si", "Si", "C", "C", "C", "C", "C", "C", "C", "Si", "Si", "Si", "Si", "Si", "Si", "Si", "C", "C", "C", "C", "C", "C", "C", "Si", "Si", "Si", "Si", "Si", "Si", "Si", "C", "C", "C", "C", "C", "C", "C", "Si", "Si", "Si", "Si", "Si", "Si", "Si", "C", "C", "C", "C", "C", "C", "C", "Si", "Si", "Si", "Si", "Si", "Si", "Si", "C", "C", "C", "C", "C", "C", "C", "Si", "Si", "Si", "Si", "Si", "Si", "Si", "C", "C", "C", "C", "C", "C", "C", "Si", "Si", "Si", "Si", "Si", "Si", "Si", "Cu", "Cu", "Au", "Au", "Au", "Au", "Au", "Cu", "Cu", "Au", "Au", "Au", "Au", "Cu", "Cu", "Cu", "Au", "Au", "Au", "Au", "Cu", "Cu", "Cu", "Cu", "Au", "Au", "Au", "Au", "Cu", "Cu", "Cu", "Cu", "Au", "Au", "Au", "Au", "Cu", "Cu", "Cu", "Cu"], "cartesian_positions_angstrom": [[-4.878, 3.667, -16.149], [-9.857, 0.175, -15.975], [-7.508, 2.097, -15.95], [-4.736, 1.088, -16.008], [-1.99, 0.548, -15.911], [-10.083, 2.831, -15.787], [-2.147, 3.204, -15.759], [-7.27, -0.56, -15.569], [-8.901, 1.33, -13.762], [-0.383, 1.972, -13.836], [-3.053, 1.456, -13.775], [-4.774, -0.575, -13.824], [-1.156, 4.665, -13.768], [-6.078, 2.173, -13.764], [-6.791, -0.104, -12.329], [-4.32, 2.836, -12.262], [-10.348, -2.508, -12.272], [-1.9, 2.904, -12.238], [-2.984, -0.307, -12.232], [-7.764, 2.945, -12.206], [-9.119, -0.414, -12.175], [-4.609, 2.671, -10.409], [-10.735, 2.662, -10.41], [-1.546, 2.665, -10.397], [-6.176, -0.006, -10.378], [-3.066, 0.002, -10.384], [-7.682, 2.663, -10.356], [-9.24, -0.022, -10.343], [-6.148, 1.744, -9.81], [-4.652, -0.871, -9.787], [-1.521, 4.444, -9.768], [-3.084, 1.777, -9.765], [-0.009, 1.771, -9.759], [-9.21, 1.761, -9.756], [-7.662, -0.881, -9.719], [-6.146, 1.78, -7.89], [-4.613, -0.89, -7.884], [-1.529, 4.44, -7.882], [-3.078, 1.773, -7.881], [-0.012, 1.77, -7.873], [-9.227, 1.77, -7.871], [-7.695, -0.894, -7.842], [-3.079, 3.553, -7.253], [-4.621, 0.886, -7.252], [-6.148, 3.546, -7.243], [-7.68, 0.889, -7.243], [-10.764, 0.883, -7.241], [-9.232, -1.78, -7.237], [-1.543, 0.886, -7.241], [-1.54, 0.886, -5.349], [-9.233, -1.779, -5.345], [-10.766, 0.886, -5.349], [-6.149, 3.549, -5.346], [-7.688, 0.89, -5.348], [-3.073, 3.549, -5.354], [-4.614, 0.886, -5.353], [-10.767, -0.89, -4.723], [-7.689, -0.889, -4.726], [-9.227, 1.774, -4.723], [-4.612, -0.89, -4.727], [-6.15, 1.775, -4.724], [-1.539, 4.438, -4.725], [-3.078, 1.774, -4.726], [-10.765, -0.888, -2.836], [-7.69, -0.888, -2.836], [-9.227, 1.776, -2.836], [-4.614, -0.888, -2.836], [-6.152, 1.776, -2.836], [-1.538, 4.44, -2.836], [-3.076, 1.776, -2.836], [-9.227, 0.0, -2.205], [-6.152, 0.0, -2.205], [-7.69, 2.664, -2.205], [-3.076, 0.0, -2.205], [-4.614, 2.664, -2.205], [0.0, 0.0, -2.205], [-1.538, 2.664, -2.205], [-9.227, 0.0, -0.312], [-6.152, 0.0, -0.312], [-7.69, 2.664, -0.312], [-3.076, 0.0, -0.312], [-4.614, 2.664, -0.312], [0.0, 0.0, -0.312], [-1.538, 2.664, -0.312], [-10.765, -0.888, 0.312], [-7.69, -0.888, 0.312], [-9.227, 1.776, 0.312], [-4.614, -0.888, 0.312], [-6.152, 1.776, 0.312], [-1.538, 4.44, 0.312], [-3.076, 1.776, 0.312], [-10.765, -0.888, 2.199], [-7.69, -0.888, 2.199], [-9.227, 1.776, 2.199], [-4.614, -0.888, 2.199], [-6.152, 1.776, 2.199], [-1.538, 4.44, 2.199], [-3.076, 1.776, 2.199], [-1.538, 0.888, 2.83], [-9.227, -1.776, 2.83], [-10.765, 0.888, 2.83], [-6.152, 3.552, 2.83], [-7.69, 0.888, 2.83], [-3.076, 3.552, 2.83], [-4.614, 0.888, 2.83], [-1.537, 0.889, 4.723], [-9.224, -1.774, 4.727], [-10.764, 0.887, 4.721], [-6.15, 3.551, 4.728], [-7.688, 0.888, 4.724], [-3.076, 3.554, 4.725], [-4.613, 0.888, 4.725], [-10.765, -0.887, 5.352], [-7.686, -0.886, 5.357], [-9.227, 1.776, 5.35], [-4.614, -0.886, 5.357], [-6.151, 1.773, 5.355], [-1.534, 4.44, 5.349], [-3.075, 1.778, 5.351], [-1.531, 4.441, 7.233], [-10.765, -0.886, 7.239], [-3.075, 1.78, 7.237], [-9.226, 1.774, 7.235], [-6.153, 1.771, 7.248], [-7.683, -0.885, 7.25], [-4.613, -0.884, 7.251], [-1.538, 2.67, 7.875], [-4.616, 2.663, 7.872], [-3.063, 0.002, 7.867], [-9.227, -0.002, 7.875], [-10.761, 2.664, 7.874], [-7.692, 2.665, 7.873], [-6.15, 0.0, 7.901], [-3.051, 0.006, 9.756], [-1.542, 2.671, 9.772], [-4.618, 2.669, 9.768], [-10.754, 2.661, 9.77], [-7.695, 2.662, 9.759], [-9.233, -0.007, 9.769], [-6.145, 0.004, 9.843], [-3.076, 1.777, 10.384], [-0.008, 1.767, 10.405], [-9.223, 1.768, 10.401], [-4.572, -0.886, 10.411], [-1.522, 4.441, 10.461], [-6.162, 1.809, 10.429], [-7.715, -0.907, 10.47], [-6.494, -0.25, 12.615], [-8.676, -1.419, 12.672], [-3.325, 1.739, 12.761], [-3.854, -0.922, 12.727], [-0.475, 1.795, 12.77], [-9.114, 1.3, 12.762], [-6.314, 2.38, 12.789], [-1.08, 4.499, 12.77], [-2.188, 0.471, 14.867], [-5.064, 0.763, 14.856], [-10.237, 2.682, 14.92], [-7.539, -0.953, 15.018], [-2.068, 3.162, 14.873], [-4.97, 3.404, 14.899], [-10.08, 0.031, 14.976], [-7.642, 1.709, 15.016], [-6.258, 2.746, 17.069], [-3.611, -0.727, 16.83], [-8.878, 0.821, 17.134], [-0.793, 1.544, 16.914], [-6.21, 0.103, 17.12], [-3.578, 1.928, 16.766], [-8.916, -1.846, 17.106], [-0.826, 4.203, 16.945], [-4.832, 1.289, 19.087], [-2.308, 3.026, 18.92], [-7.568, -0.812, 19.166], [-10.31, 2.38, 19.077], [-4.918, 3.945, 19.031], [-2.242, 0.356, 18.768], [-7.552, 1.862, 19.192], [-10.316, -0.272, 19.081], [-3.522, -0.325, 20.989], [-1.049, 1.26, 20.929], [-6.204, 3.004, 21.181], [-8.983, 0.799, 21.138], [-3.492, 2.391, 21.28], [-1.013, 3.899, 21.073], [-6.266, 0.327, 21.24], [-8.983, -1.853, 21.131]]}}, {"contact_face": "(100)", "contact_strains_percent": [6.6, 1.9], "area_angstrom2": 65.5, "formula": "C64Au31Cu24Si72", "electron_barrier_eV": 1.58, "hole_barrier_eV": 1.55, "interface_energy_J_per_m2": 1.77, "rough_electron_barrier_at_the_opposite_face_eV": 1.67, "k_mesh": [4, 4, 1], "largest_force_eV_per_angstrom": 0.06, "relaxation_settled": true, "thickest_mixed_layer_angstrom": 0.0, "contact_atoms": 55, "contact_atoms_over_3.6_angstrom_from_the_semiconductors": 34, "structure_from_the_learned_potential": {"lattice_angstrom": [[6.152, 0.0, 0.0], [0.0, 10.655, 0.0], [-2.484, 4.284, 35.391]], "species": ["Au", "Au", "Au", "Au", "Au", "Au", "Cu", "Cu", "Cu", "Cu", "Cu", "Cu", "Au", "Au", "Au", "Au", "Au", "Au", "Si", "Si", "Si", "Si", "Si", "Si", "Si", "C", "C", "C", "C", "C", "C", "C", "C", "Si", "Si", "Si", "Si", "Si", "Si", "Si", "Si", "C", "C", "C", "C", "C", "C", "C", "C", "Si", "Si", "Si", "Si", "Si", "Si", "Si", "Si", "C", "C", "C", "C", "C", "C", "C", "C", "Si", "Si", "Si", "Si", "Si", "Si", "Si", "Si", "C", "C", "C", "C", "C", "C", "C", "C", "Si", "Si", "Si", "Si", "Si", "Si", "Si", "Si", "C", "C", "C", "C", "C", "C", "C", "C", "Si", "Si", "Si", "Si", "Si", "Si", "Si", "Si", "C", "C", "C", "C", "C", "C", "C", "C", "Si", "Si", "Si", "Si", "Si", "Si", "Si", "Si", "C", "C", "C", "C", "C", "C", "C", "C", "Si", "Si", "Si", "Si", "Si", "Si", "Si", "Si", "C", "C", "C", "C", "C", "C", "C", "C", "Si", "Si", "Si", "Si", "Si", "Si", "Si", "Si", "Si", "Au", "Au", "Au", "Au", "Au", "Au", "Au", "Cu", "Cu", "Cu", "Cu", "Cu", "Cu", "Au", "Au", "Au", "Au", "Au", "Au", "Cu", "Cu", "Cu", "Cu", "Cu", "Cu", "Au", "Au", "Au", "Au", "Au", "Au", "Cu", "Cu", "Cu", "Cu", "Cu", "Cu"], "cartesian_positions_angstrom": [[0.242, 0.376, -14.12], [0.159, 3.595, -14.113], [3.172, 0.132, -14.064], [3.213, 3.707, -14.086], [0.099, 7.19, -13.982], [3.223, 7.233, -13.872], [4.945, 9.269, -13.004], [1.548, 9.012, -12.799], [1.603, 5.411, -12.77], [4.621, 1.9, -12.76], [4.808, 5.341, -12.75], [1.896, 1.923, -12.633], [0.195, 0.293, -11.354], [0.168, 3.481, -11.352], [4.443, 7.506, -11.306], [3.134, 3.841, -11.184], [3.127, 10.446, -11.174], [1.789, 7.191, -10.81], [4.923, 9.485, -9.78], [1.341, 9.419, -9.768], [3.407, 1.791, -9.791], [1.418, 4.876, -9.767], [4.858, 4.767, -9.741], [5.721, 1.868, -9.669], [5.951, 6.91, -9.583], [1.538, 9.734, -7.907], [1.537, 4.479, -7.91], [4.636, 9.746, -7.905], [3.059, 1.769, -7.92], [4.629, 4.448, -7.88], [0.0, 1.784, -7.865], [3.073, 7.091, -7.775], [6.126, 7.101, -7.757], [3.086, 8.825, -7.284], [1.537, 0.871, -7.3], [3.074, 3.562, -7.301], [4.602, 0.871, -7.257], [0.014, 3.574, -7.248], [1.573, 6.253, -7.215], [4.555, 6.233, -7.195], [0.003, 8.874, -7.202], [3.08, 8.896, -5.357], [0.002, 8.884, -5.326], [4.611, 0.884, -5.365], [3.075, 3.552, -5.386], [1.537, 0.883, -5.387], [0.006, 3.552, -5.358], [4.613, 6.204, -5.308], [1.528, 6.209, -5.32], [4.608, 9.766, -4.719], [1.547, 9.768, -4.725], [0.003, 1.773, -4.736], [4.613, 4.437, -4.723], [3.071, 1.777, -4.74], [1.541, 4.442, -4.723], [-0.004, 7.094, -4.711], [3.072, 7.108, -4.729], [4.614, 9.767, -2.836], [1.538, 9.767, -2.836], [0.0, 1.776, -2.836], [4.614, 4.44, -2.836], [3.076, 1.776, -2.836], [1.538, 4.44, -2.836], [0.0, 7.103, -2.836], [3.076, 7.103, -2.836], [0.0, 0.0, -2.205], [3.076, 0.0, -2.205], [1.538, 2.664, -2.205], [0.0, 5.327, -2.205], [4.614, 2.664, -2.205], [3.076, 5.327, -2.205], [1.538, 7.991, -2.205], [4.614, 7.991, -2.205], [0.0, 0.0, -0.312], [3.076, 0.0, -0.312], [1.538, 2.664, -0.312], [0.0, 5.327, -0.312], [4.614, 2.664, -0.312], [3.076, 5.327, -0.312], [1.538, 7.991, -0.312], [4.614, 7.991, -0.312], [4.614, 9.767, 0.312], [1.538, 9.767, 0.312], [0.0, 1.776, 0.312], [4.614, 4.44, 0.312], [3.076, 1.776, 0.312], [1.538, 4.44, 0.312], [0.0, 7.103, 0.312], [3.076, 7.103, 0.312], [4.614, 9.767, 2.199], [1.538, 9.767, 2.199], [0.0, 1.776, 2.199], [4.614, 4.44, 2.199], [3.076, 1.776, 2.199], [1.538, 4.44, 2.199], [0.0, 7.103, 2.199], [3.076, 7.103, 2.199], [3.076, 8.879, 2.83], [0.0, 8.879, 2.83], [4.614, 0.888, 2.83], [3.076, 3.552, 2.83], [1.538, 0.888, 2.83], [0.0, 3.552, 2.83], [4.614, 6.215, 2.83], [1.538, 6.215, 2.83], [3.075, 8.877, 4.723], [-0.002, 8.877, 4.724], [4.617, 0.893, 4.728], [3.075, 3.556, 4.732], [1.54, 0.892, 4.728], [-0.002, 3.558, 4.733], [4.616, 6.214, 4.729], [1.541, 6.213, 4.728], [4.611, 9.767, 5.338], [1.536, 9.766, 5.336], [0.003, 1.784, 5.35], [4.61, 4.442, 5.362], [3.079, 1.781, 5.351], [1.537, 4.442, 5.361], [0.004, 7.099, 5.346], [3.078, 7.1, 5.347], [1.531, 9.766, 7.221], [4.606, 9.766, 7.226], [0.01, 7.097, 7.238], [3.084, 7.099, 7.239], [0.009, 1.789, 7.246], [3.085, 1.782, 7.247], [1.533, 4.444, 7.264], [4.602, 4.443, 7.264], [6.145, 0.006, 7.835], [3.062, 10.657, 7.846], [4.626, 7.986, 7.85], [1.55, 7.99, 7.854], [1.554, 2.669, 7.887], [6.14, 5.325, 7.89], [4.622, 2.668, 7.89], [3.065, 5.334, 7.903], [6.122, 0.012, 9.717], [3.037, 10.647, 9.736], [4.651, 7.982, 9.74], [1.572, 7.99, 9.75], [1.582, 2.665, 9.801], [6.109, 5.318, 9.801], [4.64, 2.663, 9.807], [3.038, 5.339, 9.825], [4.588, 9.762, 10.315], [1.494, 9.765, 10.363], [0.038, 7.104, 10.388], [0.042, 1.767, 10.399], [3.118, 7.132, 10.435], [3.121, 1.743, 10.44], [1.492, 4.438, 10.462], [4.563, 4.435, 10.486], [4.261, 9.752, 12.64], [0.762, 9.705, 12.694], [0.572, 1.677, 12.772], [0.54, 7.088, 12.766], [3.599, 1.476, 12.846], [3.534, 7.384, 12.852], [0.875, 4.389, 12.889], [3.937, 4.41, 12.916], [2.641, 9.779, 14.455], [5.309, 2.786, 14.564], [2.211, 5.999, 14.579], [5.273, 6.038, 14.578], [2.214, 2.804, 14.577], [5.232, 9.754, 14.713], [0.782, 7.996, 15.621], [0.78, 0.848, 15.668], [3.805, 1.043, 15.777], [3.78, 7.813, 15.755], [3.773, 4.396, 15.887], [0.669, 4.408, 15.874], [5.397, 6.247, 17.205], [5.389, 2.583, 17.251], [5.329, 9.78, 17.181], [2.204, 6.202, 17.227], [2.211, 2.617, 17.245], [2.312, 9.776, 17.082], [0.756, 8.088, 18.488], [0.714, 4.381, 18.604], [0.744, 0.809, 18.6], [3.801, 8.014, 18.526], [3.819, 4.415, 18.591], [3.793, 0.84, 18.571], [5.438, 6.279, 19.828], [5.329, 2.566, 19.979], [5.332, 9.776, 19.974], [2.201, 6.227, 19.873], [2.271, 2.617, 19.914], [2.28, 9.75, 19.969]]}, "structure_relaxed_in_r2scan": {"lattice_angstrom": [[6.152, 0.0, 0.0], [0.0, 10.655, 0.0], [-2.482, 4.282, 35.419]], "species": ["Au", "Au", "Au", "Au", "Au", "Au", "Cu", "Cu", "Cu", "Cu", "Cu", "Cu", "Au", "Au", "Au", "Au", "Au", "Au", "Si", "Si", "Si", "Si", "Si", "Si", "Si", "C", "C", "C", "C", "C", "C", "C", "C", "Si", "Si", "Si", "Si", "Si", "Si", "Si", "Si", "C", "C", "C", "C", "C", "C", "C", "C", "Si", "Si", "Si", "Si", "Si", "Si", "Si", "Si", "C", "C", "C", "C", "C", "C", "C", "C", "Si", "Si", "Si", "Si", "Si", "Si", "Si", "Si", "C", "C", "C", "C", "C", "C", "C", "C", "Si", "Si", "Si", "Si", "Si", "Si", "Si", "Si", "C", "C", "C", "C", "C", "C", "C", "C", "Si", "Si", "Si", "Si", "Si", "Si", "Si", "Si", "C", "C", "C", "C", "C", "C", "C", "C", "Si", "Si", "Si", "Si", "Si", "Si", "Si", "Si", "C", "C", "C", "C", "C", "C", "C", "C", "Si", "Si", "Si", "Si", "Si", "Si", "Si", "Si", "C", "C", "C", "C", "C", "C", "C", "C", "Si", "Si", "Si", "Si", "Si", "Si", "Si", "Si", "Si", "Au", "Au", "Au", "Au", "Au", "Au", "Au", "Cu", "Cu", "Cu", "Cu", "Cu", "Cu", "Au", "Au", "Au", "Au", "Au", "Au", "Cu", "Cu", "Cu", "Cu", "Cu", "Cu", "Au", "Au", "Au", "Au", "Au", "Au", "Cu", "Cu", "Cu", "Cu", "Cu", "Cu"], "cartesian_positions_angstrom": [[0.263, 0.393, -14.12], [0.164, 3.567, -14.099], [3.157, 0.136, -14.08], [3.204, 3.705, -14.094], [0.093, 7.197, -13.942], [3.226, 7.254, -13.876], [4.947, 9.298, -13.004], [1.546, 9.02, -12.784], [1.597, 5.413, -12.75], [4.608, 1.892, -12.765], [4.822, 5.323, -12.751], [1.951, 1.92, -12.576], [0.224, 0.3, -11.356], [0.177, 3.46, -11.334], [4.479, 7.488, -11.33], [3.148, 3.882, -11.177], [3.148, 10.424, -11.162], [1.842, 7.196, -10.756], [4.923, 9.477, -9.769], [1.341, 9.421, -9.764], [3.407, 1.804, -9.804], [1.416, 4.871, -9.755], [4.863, 4.806, -9.738], [5.738, 1.848, -9.669], [5.982, 6.937, -9.581], [1.53, 9.741, -7.911], [1.533, 4.48, -7.908], [4.636, 9.75, -7.903], [3.061, 1.775, -7.931], [4.63, 4.461, -7.887], [-0.006, 1.791, -7.866], [3.066, 7.095, -7.796], [6.121, 7.104, -7.755], [3.082, 8.834, -7.284], [1.536, 0.878, -7.306], [3.076, 3.567, -7.306], [4.598, 0.875, -7.254], [0.006, 3.578, -7.244], [1.566, 6.251, -7.21], [4.554, 6.238, -7.194], [-0.001, 8.876, -7.194], [3.077, 8.89, -5.36], [0.001, 8.881, -5.322], [4.608, 0.88, -5.362], [3.073, 3.549, -5.387], [1.537, 0.882, -5.388], [0.004, 3.551, -5.356], [4.609, 6.204, -5.31], [1.527, 6.208, -5.321], [4.605, 9.765, -4.72], [1.547, 9.77, -4.726], [0.002, 1.771, -4.739], [4.611, 4.436, -4.724], [3.069, 1.776, -4.742], [1.54, 4.44, -4.724], [-0.005, 7.094, -4.711], [3.07, 7.107, -4.726], [4.614, 9.767, -2.836], [1.538, 9.767, -2.836], [0.0, 1.776, -2.836], [4.614, 4.44, -2.836], [3.076, 1.776, -2.836], [1.538, 4.44, -2.836], [0.0, 7.103, -2.836], [3.076, 7.103, -2.836], [0.0, 0.0, -2.205], [3.076, 0.0, -2.205], [1.538, 2.664, -2.205], [0.0, 5.327, -2.205], [4.614, 2.664, -2.205], [3.076, 5.327, -2.205], [1.538, 7.991, -2.205], [4.614, 7.991, -2.205], [0.0, 0.0, -0.312], [3.076, 0.0, -0.312], [1.538, 2.664, -0.312], [0.0, 5.327, -0.312], [4.614, 2.664, -0.312], [3.076, 5.327, -0.312], [1.538, 7.991, -0.312], [4.614, 7.991, -0.312], [4.614, 9.767, 0.312], [1.538, 9.767, 0.312], [0.0, 1.776, 0.312], [4.614, 4.44, 0.312], [3.076, 1.776, 0.312], [1.538, 4.44, 0.312], [0.0, 7.103, 0.312], [3.076, 7.103, 0.312], [4.614, 9.767, 2.199], [1.538, 9.767, 2.199], [0.0, 1.776, 2.199], [4.614, 4.44, 2.199], [3.076, 1.776, 2.199], [1.538, 4.44, 2.199], [0.0, 7.103, 2.199], [3.076, 7.103, 2.199], [3.076, 8.879, 2.83], [0.0, 8.879, 2.83], [4.614, 0.888, 2.83], [3.076, 3.552, 2.83], [1.538, 0.888, 2.83], [0.0, 3.552, 2.83], [4.614, 6.215, 2.83], [1.538, 6.215, 2.83], [3.076, 8.874, 4.719], [-0.001, 8.875, 4.72], [4.618, 0.889, 4.726], [3.074, 3.552, 4.73], [1.541, 0.888, 4.726], [-0.002, 3.554, 4.73], [4.618, 6.211, 4.725], [1.542, 6.211, 4.724], [4.612, 9.765, 5.34], [1.537, 9.764, 5.338], [0.005, 1.782, 5.354], [4.61, 4.441, 5.363], [3.08, 1.779, 5.354], [1.536, 4.44, 5.363], [0.006, 7.098, 5.347], [3.08, 7.099, 5.346], [1.533, 9.764, 7.218], [4.607, 9.766, 7.221], [0.014, 7.095, 7.235], [3.087, 7.098, 7.232], [0.014, 1.787, 7.246], [3.089, 1.781, 7.247], [1.532, 4.442, 7.263], [4.602, 4.442, 7.262], [6.146, 0.004, 7.839], [3.063, 10.655, 7.851], [4.63, 7.987, 7.847], [1.556, 7.991, 7.855], [1.558, 2.668, 7.895], [6.138, 5.325, 7.897], [4.629, 2.668, 7.895], [3.063, 5.334, 7.903], [6.136, 0.009, 9.72], [3.048, 10.649, 9.74], [4.654, 7.989, 9.731], [1.576, 7.996, 9.749], [1.586, 2.667, 9.81], [6.115, 5.325, 9.81], [4.649, 2.665, 9.807], [3.043, 5.343, 9.822], [4.6, 9.766, 10.312], [1.509, 9.766, 10.382], [0.039, 7.116, 10.389], [0.045, 1.762, 10.409], [3.121, 7.136, 10.416], [3.128, 1.744, 10.428], [1.5, 4.442, 10.475], [4.566, 4.437, 10.481], [4.263, 9.718, 12.614], [0.746, 9.723, 12.679], [0.528, 1.697, 12.76], [0.476, 7.106, 12.75], [3.58, 1.482, 12.802], [3.529, 7.325, 12.804], [0.964, 4.414, 12.868], [4.03, 4.392, 12.871], [2.654, 9.769, 14.38], [5.302, 2.768, 14.583], [2.188, 6.028, 14.572], [5.247, 6.062, 14.589], [2.193, 2.787, 14.57], [5.215, 9.743, 14.698], [0.768, 8.011, 15.635], [0.768, 0.824, 15.661], [3.77, 1.026, 15.767], [3.737, 7.823, 15.763], [3.759, 4.393, 15.879], [0.662, 4.417, 15.87], [5.396, 6.261, 17.2], [5.395, 2.561, 17.242], [5.314, 9.787, 17.176], [2.184, 6.202, 17.24], [2.186, 2.608, 17.242], [2.31, 9.78, 17.065], [0.753, 8.109, 18.507], [0.696, 4.373, 18.61], [0.742, 0.793, 18.624], [3.792, 8.038, 18.548], [3.824, 4.412, 18.594], [3.789, 0.832, 18.601], [5.439, 6.285, 19.814], [5.317, 2.557, 20.002], [5.326, 9.779, 20.02], [2.197, 6.217, 19.884], [2.276, 2.625, 19.927], [2.282, 9.743, 20.01]]}}], "notes_on_the_results": {"notes": ["the search could add or remove atoms at the chemical potentials given, as if from a reservoir, and the interface energy includes what that gained; had the two crystals been their only source, with pure elements left over, the same cells would give 2.03 J/m², or less if those elements reacted in turn"]}, "run_times": ["structure search with the learned potential PET-MAD, 3 runs (187 to 191 atoms): 883 to 1,153 s each on 16 vCPUs (AMD EPYC).", "r²SCAN relaxation in our DFT code, 3 runs (187 to 191 atoms): 196 to 275 s each on 16 vCPUs (AMD EPYC, Intel Xeon).", "r²SCAN single point in our DFT code (187 atoms): 899 s on 16 vCPUs (AMD EPYC).", "r²SCAN single point in our DFT code, 2 runs (187 to 191 atoms): 281 to 480 s each on 16 vCPUs (AMD EPYC)."]}